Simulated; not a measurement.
{"formula": "Cu3Al", "space_group": "Pmmn", "property": "plasma frequency and Fermi velocity", "method": {"name": "r²SCAN", "program": "The DFT code and BoltzTraP2 26.3.1", "known_error": "In our tests on 28 metals, its plasma frequencies missed the measured ones by 13% in the median and were mostly too high, most of all in the magnets Fe and FeSn, at 1.7 and 2.6 times the measured."}, "notes": ["BoltzTraP2 interpolated the bands from 888 irreducible k-points. The sums over the Fermi surface are at 300 K, without spin–orbit coupling. The plasma frequency is Drude's, unscreened. All electrons are taken to have one mean free path λ, which isn't calculated. Correlations that make electrons heavier are left out."], "values": {"plasma_frequency_eV": 8.07, "rms_fermi_velocity_1e5_m_per_s": 9.85, "resistivity_times_mean_free_path_1e-16_ohm_m2": 7.84, "lowest_plasma_frequency_eV": 7.42, "highest_plasma_frequency_eV": 8.95, "resistivity_times_mean_free_path_along_best_axis_1e-16_ohm_m2": 6.75, "resistivity_times_mean_free_path_along_worst_axis_1e-16_ohm_m2": 9.04}, "structure": {"origin_choice": 2, "cell": {"a": 4.191, "b": 5.131, "c": 4.48}, "sites": [["Cu", "2a", 0.25, 0.25, 0.1666], ["Cu", "4e", 0.25, 0.0009, 0.6633], ["Al", "2b", 0.25, 0.75, 0.1639]], "relaxed_in": "r²SCAN", "starting_structure": "a calculated one from the Materials Project"}, "ground_state": {"method": "r²SCAN", "program": "dft", "energy_above_hull_meV_per_atom": 0, "magnetic_order": "none"}, "notes_on_the_results": {"notes": ["The plasma frequency is 8.95 eV along a, 7.77 along c and 7.42 along b, with a root mean square of 8.07.", "The resistivity times λ is 6.75 × 10⁻¹⁶ Ω m² along a, 8.06 along c and 9.04 along b, with a harmonic mean of 7.84."]}, "run_times": {"this_property": ["r²SCAN single point with band energies (8 atoms, 480 k-points, bands at 144 k-points): 17 s on 4 vCPUs (AMD EPYC).", "r²SCAN single point with band energies, 4 runs (8 atoms, 480 k-points): from 8 s (bands at 330 k-points) to 19 s (bands at 888 k-points) on 16 vCPUs (Intel Xeon), summing to 48 s.", "BoltzTraP2, band interpolation and Boltzmann transport, 3 runs (8 atoms): from 22 s (6 bands, 330 irreducible k-points) to 23 s (6 bands, 888 irreducible k-points) on 4 vCPUs (AMD EPYC), summing to 68 s.", "Together these used 18 vCPU-minutes."]}}